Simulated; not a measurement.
{"formula": "Fr5HCl4", "space_group": "Immm", "property": "refractive index and optical absorption", "method": {"name": "r²SCAN+rVV10 by independent particles, moved to HSE06's gap, without excitons, local fields, phonons or spin–orbit coupling", "program": "dft", "known_error": "In our tests on 54 crystals with direct gaps over 1.2 eV, it missed the refractive index measured below the gap by 3% on average, while Abbe numbers were about a quarter too high, and absorption near the edge was often only half the measured."}, "notes": ["The onsets share the error of HSE06's gap. In our tests on 150 semiconductors to which it gave 1 to 4 eV, HSE06 missed the measured gap by 0.3 eV on average, and was up to about 1 eV too narrow in ionic ones.", "The remaining notes are on the crystal's structure and ground state.", "Nearly all the compounds of Fr from which the hull is built are copies of like elements' compounds, so a missing competing phase is likelier than usual.", "The gap in r²SCAN+rVV10 is typically 20 to 30% too narrow, by our tests."], "structure": {"cell": {"a": 4.888, "b": 6.991, "c": 24.72}, "sites": [["Fr", "2a", 0, 0, 0], ["Fr", "4i", 0, 0, 0.2033], ["Fr", "4i", 0, 0, 0.4104], ["H", "2d", 0.5, 0, 0.5], ["Cl", "4j", 0.5, 0, 0.1007], ["Cl", "4j", 0.5, 0, 0.3065]], "relaxed_in": "r²SCAN+rVV10", "starting_structure": "a guess, made by putting other elements into another crystal's structure, with its cell estimated from like compounds, by learned potentials and a fit to DFT's volumes"}, "values": {"refractive_index_at_long_wavelengths": 1.65, "electronic_permittivity": 2.71, "refractive_index_at_589_nm": 1.67, "refractive_index_at_589_nm_by_polarisation": {"along a": 1.67, "along b": 1.68, "along c": 1.67}, "birefringence_at_long_wavelengths": 0.005, "birefringence_at_589_nm": 0.008, "abbe_number": 32, "onset_of_direct_absorption_at_1_per_μm_eV": 4.2, "onset_above_band_gap_eV": 0.55, "onset_of_direct_absorption_at_10_per_μm_eV": 4.55, "direct_absorption_at_589_nm_per_μm": 0, "efficiency_of_an_ideal_solar_cell_0.5_μm_thick_by_direct_absorption_percent": 0.0}, "ground_state": {"method": "r²SCAN+rVV10", "program": "dft", "energy_above_hull_meV_per_atom": 45, "magnetic_order": "none"}, "notes_on_the_results": {"notes": ["Every transition is moved up by 0.67 eV, which makes the least direct gap 4.17 eV, as in HSE06. The band gap in HSE06 is 3.65 eV, and without phonons nothing is absorbed between the two.", "The transition across r²SCAN+rVV10's least direct gap, at Γ, is forbidden or nearly so: its Kane energy 2|p|²/m is under 0.01 eV. The first transition at that point whose mean Kane energy is 1 eV or more lies 1.82 eV higher.", "Some polarisation reaches 1 per μm at 4.18 eV, and at 4.29 eV all of them do, a spread of 0.11 eV. By axis, it is first reached at 4.29 eV along a, 4.27 eV along b and 4.18 eV along c.", "Up to 11 eV, the mean ε₂, smoothed by 0.1 eV, has peaks of 1.1 at 4.6 eV and 1.8 at 8.2 eV."]}, "run_times": {"this_property": ["HSE06 single point with band energies (10 atoms, 25 k-points, bands at 5 k-points): 17 s on 32 vCPUs (Intel Xeon).", "r²SCAN+rVV10 single point with independent-particle optics, 2 runs (10 atoms, 40 k-points): 65 s (1 k-point for the optics, 32 empty bands) and 8.6 min (70 empty bands, k·p interpolation between the k-points) on 4 vCPUs (Intel Xeon).", "Together these used 48 vCPU-minutes."]}}